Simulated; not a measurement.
{"formula": "LaB2C2", "space_group": "P4/mbm", "property": "pair of antisites", "of": {"defect": "B and La on each other's sites", "ends_as": "another defect, in which an exchanged atom lies far from the site that it was given", "charge": 0}, "method": {"name": "r²SCAN supercell, relaxed in a fixed cell", "program": "dft", "known_error": "It wasn't checked against measurement; in our tests larger cells changed it by up to 0.52 eV, and may change it by more where the two atoms aren't neighbours or leave their sites."}, "notes": ["Two nearby atoms of unlike elements, from among B and La, were exchanged in a supercell of 80 atoms that repeats every 10.8 Å, and all atoms were relaxed in the fixed cell."], "caution": "Some of these results are doubtful; see the notes after them.", "structure": {"cell": {"a": 5.39, "c": 4}, "sites": [["La", "2a", 0, 0, 0], ["B", "4h", 0.1379, 0.6379, 0.5], ["C", "4h", 0.339, 0.839, 0.5]], "relaxed_in": "r²SCAN", "starting_structure": "a measured one from the Crystallography Open Database"}, "values": {"energy_to_exchange_two_nearby_atoms_eV": 10.71}, "ground_state": {"method": "r²SCAN", "program": "dft", "energy_above_hull_meV_per_atom": 0, "magnetic_order": "none"}, "notes_on_the_results": {"notes": ["The cheapest pair that stays exchanged is B–La (4.05 Å), whose exchange takes 10.71 eV.", "The exchanged La ends 1.4 Å and the exchanged B ends 1.7 Å from the site that it was given, so the energy is that of what the swap turns into, and not of a plain pair of antisites. The distances that shorten by 0.4 Å or more, to under 3.6 Å, are 1 La–La from 4.05 to 3.06 Å, 1 La–La from 4.05 to 3.51 Å, 1 B–C from 2.84 to 1.47 Å, 1 B–La from 3.81 to 2.78 Å, 1 B–La from 4.00 to 2.86 Å, 1 C–La from 4.31 to 2.90 Å and 16 more, which may include new bonds. In all, 1 B, 1 La and 1 C move by 1.0 to 1.7 Å.", "One La lies 6.1 Å away, about as far as the supercell reaches, yet its bond to one B, which is 4.0 Å from the defect, goes from 2.89 to 3.01 Å. So the distortion may be that of the defect and its copies together, and a lone one's may differ. A learned potential (PET-OMat) gave DFT its first guess. It also pushed the atoms around this pair to look for other minima, and the lowest that it reached in that way led DFT to the form that counts. Also relaxed: B–La (4.05 Å) from its first guess, 0.72 eV higher. That comparison is only on the relaxation's coarser k-points. B–La (2.89 Å) doesn't count, since on relaxing one of the two atoms goes back to its own site. But the exchange of B–La (2.89 Å) then leaves another defect, with an atom of B 1.6 Å from the nearest B site. That takes only about 5.4 eV, on the relaxation's k-points and with no further check, so the crystal may disorder more easily than its swap suggests."]}, "run_times": {"this_property": ["The learned potential PET-OMat, relaxations of a supercell with an antisite pair, 2 runs (80 atoms, 1 defect position): 51 s to 1.9 min each on 16 vCPUs (AMD EPYC).", "r²SCAN relaxation in a fixed cell, 4 runs (80 atoms, 16 k-points): from 39 s (5 steps) to 2.0 min (22 steps) on 16 vCPUs (AMD EPYC), summing to 4.7 min.", "r²SCAN single point, 2 runs (10 atoms): 9 s (128 k-points) and 29 s (1,600 k-points) on 4 vCPUs (Intel Xeon).", "r²SCAN single point (80 atoms, 200 k-points): 4.0 min on 16 vCPUs (AMD EPYC).", "Together these used 3.1 vCPU-hours.", "Its runs, timed or not, include those on the perfect crystal."]}}